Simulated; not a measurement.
{"formula": "Cu2MgSnTe4", "space_group": "I-4", "property": "relaxed structure and formation energy", "method": {"name": "r²SCAN+rVV10", "program": "dft", "known_error": "On compounds with a large volume per atom in our tests, it missed measured formation enthalpies by 0.06 eV per atom and volumes by 1.7% on average. Its competing phases and elements may have used any of our builds. Put on one zero, their energies agreed within 0.13 meV per atom in nine of ten, but about one magnetic run in fifty ended in another state."}, "notes": ["A learned potential took the relaxation's first steps, and DFT finished it. No distortion of lower symmetry was looked for, except any that an order of spins or orbitals brings, so the crystal may be unstable against one.", "The values with spin–orbit coupling rest on a further run, with no atom moved. All the others leave it out.", "The hull is built from a list of measured and predicted phases of these elements, in the same method. Most of those were relaxed by a learned potential and then loosely by DFT, which in a few left the potential's cell as it was.", "In our tests the cohesive energies of 22 transition metals missed by 0.4 eV per atom on average, and a compound carries its elements' errors in proportion.", "A label such as Cu1 counts that element's sites, in the structure's order.", "The formation energy is relative to fcc Cu, hcp Mg, grey Sn and trigonal Te.", "Our list of phases has no other structure of this formula, so none was compared.", "Its two gaps alone don't show whether spin–orbit coupling has inverted the bands.", "r²SCAN+rVV10 puts Cu's and Ag's filled d levels too high, so such a compound's gap is typically 0.6 to 1.1 eV too narrow, and can close.", "With spin–orbit coupling a gap in r²SCAN+rVV10 is usually too narrow, unless the bands are inverted, so it needn't be nearer the real one than the gap without."], "caution": "Some of these results are doubtful; see the notes after them.", "structure": {"cell": {"a": 6.178, "c": 12.358}, "sites": [["Cu", "2a", 0, 0, 0], ["Cu", "2c", 0, 0.5, 0.25], ["Mg", "2b", 0, 0, 0.5], ["Sn", "2d", 0, 0.5, 0.75], ["Te", "8g", 0.2196, 0.2509, 0.1233]], "relaxed_in": "r²SCAN+rVV10", "before_relaxation": {"source": "a calculated one from the Open Quantum Materials Database", "space_group": "I-4", "cell": {"a": 6.237, "c": 12.477}, "sites": [["Cu", "2a", 0, 0, 0], ["Cu", "2c", 0, 0.5, 0.25], ["Mg", "2b", 0, 0, 0.5], ["Sn", "2d", 0, 0.5, 0.75], ["Te", "8g", 0.2168, 0.2519, 0.1229]]}}, "values": {"formation_energy_eV_per_atom": -0.353, "energy_above_hull_meV_per_atom": 30, "cohesive_energy_eV_per_atom": 3.3, "band_gap_eV": 0.21, "gap_is_direct": false, "least_direct_gap_eV": 0.28, "density_g_per_cm3": 5.5, "volume_Å3_per_atom": 29.48, "magnetic_order": "none", "formation_energy_with_spin_orbit_eV_per_atom": -0.346, "band_gap_with_spin_orbit_eV": 0.06, "least_direct_gap_with_spin_orbit_eV": 0.11, "dimensions_of_bonding": 3, "is_polar": false, "nearest_neighbours_Å": {"Cu–Te": 2.56, "Mg–Te": 2.77, "Sn–Te": 2.8}, "neighbours": {"Cu1": "4 Te at 2.56 Å [CuTe₄ tetrahedron]", "Cu2": "4 Te at 2.58 Å [CuTe₄ tetrahedron, angles 105 to 112°]", "Mg": "4 Te at 2.77 Å [MgTe₄ tetrahedron]", "Sn": "4 Te at 2.80 Å [SnTe₄ tetrahedron]", "Te": "2 Cu at 2.56 and 2.58 Å, 1 Mg at 2.77 Å and 1 Sn at 2.80 Å"}, "lowest_mixture_of_other_formulas": [{"formula": "Cu5Sn2Te7", "space_group": "C2", "share_of_atoms": 0.7, "formation_energy_eV_per_atom": -0.16, "structure_is_from": "the Materials Project"}, {"formula": "MgTe", "space_group": "P6_3mc", "share_of_atoms": 0.25, "formation_energy_eV_per_atom": -1.029, "structure_is_from": "the Materials Project"}, {"formula": "SnTe", "space_group": "Fm-3m", "share_of_atoms": 0.05, "formation_energy_eV_per_atom": -0.283, "structure_is_from": "the Materials Project"}], "energy_above_that_mixture_meV_per_atom": 30}, "notes_on_the_results": {"notes": ["With a gap as narrow as this crystal's, r²SCAN+rVV10 can put the wrong valley lowest, as it does in Ge.", "Through its 4 Te, each Cu shares corners with 4 Cu (Cu–Te–Cu 116°), 4 Mg and 4 Sn. Through its 4 Te, Mg shares corners with 8 Cu and 4 Sn. Through its 4 Te, Sn shares corners with 8 Cu and 4 Mg.", "No moments survive from a start with parallel spins.", "The band gap is indirect, from Γ to the zone-boundary point k = (0.5, 0.5, 0). The least direct gap lies at Γ. Here k is in the reciprocal axes of the conventional cell."]}, "run_times": {"relaxation_and_ground_state": ["The learned potential PET-MAD, first guess at the structure, which DFT may not use (8 atoms): 12 s on 4 vCPUs (AMD EPYC).", "r²SCAN+rVV10 single point, 6 runs (8 atoms): from 8 s (4×4×4 k-mesh, light settings) to 15 s (144 k-points) on 4 vCPUs (AMD EPYC), summing to 66 s.", "r²SCAN+rVV10 relaxation (8 atoms, 75 k-points, 5 steps): 18 s on 4 vCPUs (AMD EPYC).", "r²SCAN+rVV10 single point with band energies (8 atoms, 5×5×5 k-mesh, bands at 80 k-points): 12 s on 16 vCPUs (AMD EPYC).", "r²SCAN+rVV10 single point with band energies, 2 runs (8 atoms, 5×5×5 k-mesh): 13 s (bands at 8 k-points) and 13 s (bands at 3 k-points) on 4 vCPUs (AMD EPYC).", "r²SCAN+rVV10+SOC single point with band energies, 2 runs (8 atoms, 4×4×4 k-mesh): 13 s (bands at 8 k-points) and 14 s (with a search for the band edges over many further k-points) on 16 vCPUs (AMD EPYC).", "Together these used 19 vCPU-minutes."]}}